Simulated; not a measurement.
{"formula": "MgV2O6", "space_group": "Amm2", "property": "surface energy and band edges", "of": {"face": "(0 1 1)", "terminations": ["half a plane of Mg, with 3 O at 1.01 Å beneath it as cut", "half a plane of Mg, with 3 O at 1.59 Å beneath it as cut"]}, "method": {"name": "r²SCAN on a slab", "program": "dft"}, "notes": ["The cut leaves half of one plane on each side, and a face that ends in a whole plane can have very different values.", "The cut breaks 8.8 Mg–O (1.97 to 2.03 Å) bonds per nm², for the two new faces together.", "The slab's two sides differ, so its energy and stress are their means, and any pair of numbers is in the order of the terminations.", "The slab is bare and stoichiometric. A learned potential (PET-OMat) chose its cut.", "The remaining notes are on the crystal's structure and ground state.", "In our tests on thirteen oxides of pentavalent V, the gap in r²SCAN was from 13% narrower than the measured one to 30% wider, and more often wider."], "caution": "Some of these results are doubtful; see the notes after them.", "structure": {"cell": {"a": 5.134, "b": 5.42, "c": 9.587}, "sites": [["Mg", "2a", 0, 0, 0], ["V", "2a", 0, 0, 0.3756], ["V", "2b", 0.5, 0, 0.4986], ["O", "2a", 0, 0, 0.205], ["O", "2b", 0.5, 0, 0.6624], ["O", "8f", 0.2426, 0.2228, 0.44]], "relaxed_in": "r²SCAN", "starting_structure": "a calculated one from the Materials Project", "slab": {"atoms": 90, "thickness_A": 23.6, "surface_cell": {"a": 7.53, "b": 7.53, "gamma": 86.0}}}, "values": {"mean_surface_energy_J_per_m2": null, "ionisation_energy_eV": null, "electron_affinity_eV": null}, "ground_state": {"method": "r²SCAN", "program": "dft", "energy_above_hull_meV_per_atom": 81, "magnetic_order": "none"}, "notes_on_the_results": {"notes": ["As cut, the slab has an electric field inside, from a polar cut or from charge that passes between its sides, and it wasn't relaxed. Another termination of this face needn't have one. Such a field tilts a slab's levels, and makes its energy depend on its thickness. So its figures are unreliable, and none is given as a value.", "The remaining notes are on the crystal's structure and ground state.", "The crystal lies 81 meV per atom above another structure of this formula, one built by analogy with a form of NiV₂O₆, in space group C2/c.", "Another structure of this formula, a measured one (COD 1522587) in space group C2/m, lies 68 meV per atom below the crystal."], "on_the_method": {"known_error": "None applies, since it gives no value."}}, "run_times": {"this_property": ["The learned potential PET-OMat, first guess at the structure, which DFT may not use (9 atoms): 10 s on 4 vCPUs (AMD EPYC).", "The learned potential PET-OMat, screening and relaxations of candidate slabs, 5 runs (at most 128 atoms): from 1.7 min (1 face) to 8.0 min (13 faces) on 16 vCPUs, summing to 17 min.", "r²SCAN single point, 12 runs: from 28 s (54 atoms, 12 k-points, cell with vacuum) to 7.3 min (90 atoms, 64 k-points, cell with vacuum) on 16 vCPUs (Intel Xeon), summing to 22 min.", "r²SCAN single point, 6 runs: from 12 s (9 atoms, 96 k-points) to 50 s (54 atoms, 6 k-points, cell with vacuum) on 4 vCPUs (Intel Xeon), summing to 2.0 min.", "r²SCAN relaxation in a fixed cell, 2 runs (6 k-points, cell with vacuum, 9 steps): 45 s (54 atoms) and 54 s (72 atoms) on 16 vCPUs (Intel Xeon).", "r²SCAN single point with band energies (72 atoms, 12 k-points, bands at 18 k-points, cell with vacuum): 68 s on 16 vCPUs (Intel Xeon).", "r²SCAN single point with band energies, 2 runs (9 atoms, bands at 1 k-point): 8 s (64 k-points) and 9 s (90 k-points) on 4 vCPUs (Intel Xeon).", "HSE06 single point with band energies (9 atoms, 90 k-points, bands at 4 k-points): 19 s on 16 vCPUs (Intel Xeon).", "HSE06 single point (54 atoms, 6 k-points, cell with vacuum): 2.1 min on 16 vCPUs (Intel Xeon).", "Together these used 12 vCPU-hours.", "These runs were for 5 cuts of its faces together."]}}